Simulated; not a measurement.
{"formula": "Zn4Si2O7(OH)2·H2O", "space_group": "Imm2", "property": "a calculation that gave no result", "of": {"calculation": "a switching path"}, "method": {"name": "a switching path, for the crystal as relaxed in r²SCAN", "program": "The DFT code for the ground state"}, "notes": ["The remaining notes are on the crystal's structure and ground state.", "The gap in r²SCAN is typically 20 to 30% too narrow, by our tests."], "structure": {"cell": {"a": 8.423, "b": 10.719, "c": 5.089}, "sites": [["Zn", "8e", 0.2029, 0.1623, 0], ["H", "4c", 0.3778, 0, 0.1736], ["H", "4c", 0.411, 0, 0.6481], ["Si", "4d", 0, 0.1465, 0.507], ["O", "2a", 0, 0, 0.5937], ["O", "2b", 0, 0.5, 0.0269], ["O", "4c", 0.3042, 0, 0.0276], ["O", "4d", 0, 0.165, 0.191], ["O", "8e", 0.1599, 0.2061, 0.6343]], "relaxed_in": "r²SCAN", "starting_structure": "a measured one from the Crystallography Open Database"}, "ground_state": {"method": "r²SCAN", "program": "dft", "energy_above_hull_meV_per_atom": 14, "magnetic_order": "none"}, "notes_on_the_results": {"notes": ["The polarisation would be the change from a reference, a non-polar structure halfway to the reversed crystal, and each near one that DFT was given couldn't be relaxed, or changed too far as it relaxed. The search went on to far references, which take a large shear, or a shift of over 1.2 Å for some atom or 0.56 Å as a root mean square, but any that DFT was given couldn't be relaxed, or changed too far as it relaxed."]}, "run_times": {"this_calculation": ["r²SCAN relaxation, 7 runs (20 atoms): from 7 s (45 k-points, 2 steps) to 22 s (45 k-points, 18 steps) on 16 vCPUs (Intel Xeon), summing to 93 s.", "r²SCAN relaxation (20 atoms, 45 k-points, 19 steps): 74 s on 4 vCPUs (Intel Xeon).", "r²SCAN single point (20 atoms, 192 k-points): 14 s on 16 vCPUs (Intel Xeon).", "Together these used 33 vCPU-minutes."]}}